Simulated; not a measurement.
{"formula": "Zn2GeSiN4", "space_group": "P2_1", "property": "point defect", "of": {"defect": "Ge on Si's site"}, "method": {"name": "HSE06 supercell at one k-point, with the atoms held where r²SCAN left them after a search in PBEsol, and corrected for its size", "program": "VASP 6.6.1, with our DFT code for the band gap and the permittivities, and pydefect 0.10.1 for the correction"}, "notes": ["Charges from +2 to −2 were calculated, in a supercell of 64 atoms whose images lie 9.7 Å apart. There, at one mean-value k-point, away from Γ, VASP relaxed 14 defect structures with PBEsol, and then, with r²SCAN, the best at each charge that the defect held. A relaxation stops, often at its first step in the second functional, once it is predicted to gain under 4 meV more in the first or 8 meV in the second, and that gain is counted. One that runs out of steps may have up to 50 meV left. The size correction (after Kumagai and Oba) uses a static permittivity of 9.3 to 10.1 by axis.", "VASP then ran HSE06 on one of the defect's structures and on the perfect cell, with the atoms held. Those are the states that were stable in r²SCAN or might become so, and the hybrid hasn't tested any other charge. The valence-band top is the perfect cell's highest level, moved by r²SCAN's step from its k-point to the true top, and the gap of 4.2 eV is HSE06's by our DFT code.", "An electron that might trap itself beside it wasn't sought. Only the nearest neighbours are listed, so longer bonds may be left out.", "The remaining notes are on the crystal's structure and ground state.", "The gap in r²SCAN is typically 20 to 30% too narrow, by our tests."], "caution": "Some of these results are doubtful; see the notes after them.", "values": {"host_band_gap_eV": 4.16, "stable_charges": [0], "transition_levels": []}, "structure": {"cell": {"a": 5.343, "b": 5.098, "c": 6.342, "beta": 90.25}, "sites": [["Zn", "2a", 0.0787, 0, 0.3721], ["Zn", "2a", 0.4106, 0.5009, 0.8788], ["Ge", "2a", 0.4245, 0.503, 0.3704], ["Si", "2a", 0.0742, -0.0011, 0.8786], ["N", "2a", 0.0573, 0.3423, 0.9035], ["N", "2a", 0.091, 0.4007, 0.3482], ["N", "2a", 0.3864, 0.8991, 0.8603], ["N", "2a", 0.4361, 0.8653, 0.3879]], "relaxed_in": "r²SCAN", "starting_structure": "a calculated one from the Materials Project"}, "ground_state": {"method": "r²SCAN", "program": "our DFT code", "energy_above_hull_meV_per_atom": 6, "magnetic_order": "none"}, "notes_on_the_results": {"notes": ["The defect is neutral at every Fermi level, with no level found in the gap. No positive state was found to be stable in the gap. No negative state was found to be stable in the gap.", "Counting from the valence-band top, the study from r²SCAN's energies, in the same gap, has no level in the gap.", "At a charge of 0, it has 4 N at 1.86 Å, where Si had 4 N at 1.75 Å.", "HSE06 often makes so wide a gap too narrow, by a few tenths of an eV or, in the widest, by over 2 eV, so levels may lie further from one edge or both than is given, and one just inside the true gap may be missed."], "on_the_method": {"known_error": "This sort of defect wasn't checked systematically, but donors' levels deeper than 0.1 eV were 0.3 eV from measured ones on average, and anion vacancies' 0.5 eV."}}, "run_times": {"this_property": ["Our DFT code, r²SCAN single point (16 atoms, 54 k-points): 17 s on 4 vCPUs (Intel Xeon Platinum 8259CL).", "Our DFT code, HSE06 single point with band energies (16 atoms, 36 k-points, bands at 3 k-points): 67 s on 16 vCPUs (Intel Xeon).", "Our DFT code, r²SCAN single point with band energies (16 atoms, 108 k-points, bands at 4 k-points): 25 s on 4 vCPUs (Intel Xeon 6975P-C).", "Our DFT code, r²SCAN DFPT Γ-point phonons, permittivity and Born charges with their ground state (16 atoms, 54 k-points, further k-points of its own for the field's response): 1.7 min on 4 vCPUs (Intel Xeon 6975P-C).", "pydefect, finite-size charge corrections, 16 runs: 2 to 3 s each on 4 vCPUs, summing to 38 s.", "Its runs, timed or not, include those on the perfect crystal, and the semilocal search for the defect's structures."]}}